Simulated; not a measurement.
{"formula": "TaV2Ru3", "space_group": "P4/mmm", "property": "electric field gradients and quadrupole couplings", "method": {"name": "r²SCAN", "program": "dft", "known_error": "In our tests on 74 crystals, 83 quadrupole couplings of various elements lay typically 10% from the measured ones, and within 25% four times in five, though small ones can be far off."}, "notes": ["The gradients are for atoms at rest. Vzz is the tensor's principal value of largest size. A coupling is the size of eQVzz/h, for the isotope's tabulated quadrupole moment Q (Stone, IAEA, INDC(NDS)-0833, 2021). A site's number counts its element's sites in the structure's order.", "Spin–orbit coupling is left out, which can move the gradients at and beside Ta. In our tests it moved some heavy elements' by next to nothing, and Bi's in Bi₂Se₃ by over half."], "caution": "Some of these results are doubtful; see the notes after them.", "structure": {"cell": {"a": 2.937, "c": 9.86}, "sites": [["Ta", "1a", 0, 0, 0], ["V", "2g", 0, 0, 0.3405], ["Ru", "1d", 0.5, 0.5, 0.5], ["Ru", "2h", 0.5, 0.5, 0.2004]], "relaxed_in": "r²SCAN", "starting_structure": "a calculated one from the Alexandria database"}, "values": {"sites": {"Ta": {"Vzz_1e21_V_per_m2": -5.09, "asymmetry": 0.0, "isotope": "181Ta", "quadrupole_coupling_size_MHz": 390, "highest_NQR_line_MHz": 83.7}, "V": {"Vzz_1e21_V_per_m2": 1.57, "asymmetry": 0.0, "Vzz_axis": "along c", "isotope": "51V", "quadrupole_coupling_size_MHz": 1.97, "highest_NQR_line_MHz": 0.422}, "Ru1": {"Vzz_1e21_V_per_m2": null}, "Ru2": {"Vzz_1e21_V_per_m2": -4.88, "asymmetry": 0.0, "isotope": "101Ru", "quadrupole_coupling_size_MHz": 54.3, "highest_NQR_line_MHz": 16.3}}}, "ground_state": {"method": "r²SCAN", "program": "dft", "energy_above_hull_meV_per_atom": 47, "magnetic_order": "none"}, "notes_on_the_results": {"notes": ["In 10²¹ V/m², Vzz comes out as −0.15 (asymmetry 0.00) at Ru1. That isn't given as a value, since it changes much with the k-points.", "By Löwdin's projections, V's d orbitals hold 3.81 electrons, and dxy + dx²−y² − (dxz + dyz)/2 − dz² is +0.08, with z along the axis of Vzz. These counts move charge from anions to cations, so they compare only between sites with like neighbours, and to about 0.03 electron. A positive imbalance makes Vzz more positive, but uneven p orbitals, which aren't counted, often outweigh it.", "At Ta and Ru2, a coarser mesh of k-points may change the gradient by up to a quarter, or by 0.04 × 10²¹ V/m² where it is small."]}, "run_times": {"this_property": ["r²SCAN single point with electric field gradients (6 atoms, 4,704 k-points): 13 s on 16 vCPUs (AMD EPYC).", "r²SCAN single point with electric field gradients (6 atoms, 2,250 k-points): 24 s on 4 vCPUs (AMD EPYC).", "r²SCAN single point (6 atoms, 1,014 k-points): 18 s on 4 vCPUs (AMD EPYC).", "Together these used 6.3 vCPU-minutes."]}}